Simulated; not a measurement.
{"formula": "FeCo4Ge", "space_group": "C2/m", "property": "orbital make-up of the electronic states", "method": {"name": "r²SCAN, with Löwdin's projections of the states", "program": "our DFT code", "known_error": "In our tests on 61 crystals, our DFT code and VASP agreed within 0.05 eV on a centre and 1 point on a share nine times in ten, but another choice of orbitals often changes a share by 10 to 60% of itself, and typically moves a centre by 0.1 eV, or by 0.3 for an early metal's d and 0.7 for a metal's p."}, "notes": ["Our DFT code projects the states on free atoms' orbitals, made orthogonal by Löwdin's method, and our own script averages over energy, so counts and shares are approximate.", "A shell's centre is the mean energy of the middle 80% of its filled states, over all its element's atoms, and its marks are the means around their 10% and 90% points. Its count includes its share of the bonds, so a formally empty shell has one too.", "Energies are from the Fermi level, and states are counted down to −12 eV, or −17 for Ge 4s and Ge 4p. A shell may have gaps between its marks, so its centre is a mean and needn't be a level. Weight in a distant band can pull a mark far out, and the centre too.", "Densities of states are of both spins, and are converged to about 5%, except beside narrow peaks and in dips. Those at the Fermi level are averaged over about 0.1 eV, so beside a steep edge they take in its tail.", "The rest of the states lies in shells that aren't named, such as most elements' outer s, or in no orbital, as between the atoms. Most metals' empty p shells aren't projected on, so their neighbours' counts and shares take in part of that weight.", "The remaining notes are on the crystal's structure and ground state.", "r²SCAN puts the magnetic metals Cr, Fe and Co too low in energy beside many of their compounds, so one that has been made can seem unstable, most of all where that element is among its competing phases.", "r²SCAN can give a metal moments that are too large, or that the real one lacks, and can choose the wrong order."], "caution": "The crystal's structure or ground state is in some doubt; see the notes after the results.", "structure": {"cell": {"a": 8.923, "b": 2.91, "c": 5.577, "beta": 107.99}, "sites": [["Fe", "2a", 0, 0, 0], ["Co", "4i", 0.3319, 0, 0.1611], ["Co", "4i", 0.334, 0, 0.6694], ["Ge", "2c", 0, 0, 0.5]], "relaxed_in": "r²SCAN", "starting_structure": "a calculated one from the Alexandria database"}, "values": {"filled_shells": {"Fe 3d": {"electrons_per_atom": 6.7, "centre_eV": -3.39, "lower_mark_eV": -5.4, "upper_mark_eV": -1.5}, "Co 3d": {"electrons_per_atom": 7.8, "centre_eV": -2.86, "lower_mark_eV": -4.9, "upper_mark_eV": -1.0}, "Ge 4s": {"electrons_per_atom": 1.5, "centre_eV": -10.04, "lower_mark_eV": -12.3, "upper_mark_eV": -3.9}, "Ge 4p": {"electrons_per_atom": 3.2, "centre_eV": -5.0, "lower_mark_eV": -8.0, "upper_mark_eV": -1.6}}, "states_at_the_fermi_level_per_eV_per_atom": 0.72, "mean_states_per_eV_per_atom_in_ranges_from_the_fermi_level": {"−1.5 to 0 eV": 0.72, "−0.3 to 0 eV": 0.68, "0 to 0.3 eV": 0.73, "0 to 1.5 eV": 0.97}, "shares_at_the_fermi_level_percent": {"Co 3d": 81, "Fe 3d": 5, "Ge 4p": 5, "Ge 4s": 1, "the rest": 8}, "states_at_the_fermi_level_per_eV_per_atom_of_its_element": {"Fe 3d": 0.23, "Co 3d": 0.88, "Ge 4s": 0.048, "Ge 4p": 0.21}}, "ground_state": {"method": "r²SCAN", "program": "our DFT code", "energy_above_hull_meV_per_atom": 89, "magnetic_order": "ferromagnetic"}, "notes_on_the_results": {"notes": ["Within 1.5 eV of the Fermi level the density of states, per eV and atom and averaged over about 0.1 eV, is highest (1.71) at +1.10 eV. Within 1.5 eV of the Fermi level it is lowest (0.53) at +0.55 eV.", "The remaining notes are on the crystal's structure and ground state.", "The crystal's relaxation moved far from the starting structure."]}, "run_times": {"this_property": ["Our DFT code, r²SCAN single point with density of states (6 atoms, 1,183 k-points, 7,488-point k-mesh for the density of states, spin-polarised): 1.9 min on 16 vCPUs (AMD EPYC)."]}}